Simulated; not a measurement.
{"formula": "AgICl2", "space_group": "C2/m", "property": "electric field gradients and quadrupole couplings", "method": {"name": "r²SCAN+rVV10", "program": "dft", "known_error": "In our tests on 74 crystals, 83 quadrupole couplings of various elements lay typically 10% from the measured ones, and within 25% four times in five, though small ones can be far off."}, "notes": ["The gradients are for atoms at rest. Vzz is the tensor's principal value of largest size. A coupling is the size of eQVzz/h, for the isotope's tabulated quadrupole moment Q (Stone, IAEA, INDC(NDS)-0833, 2021).", "Spin–orbit coupling is left out, which can move the gradients at and beside I. In our tests it moved some heavy elements' by next to nothing, and Bi's in Bi₂Se₃ by over half."], "caution": "The crystal's structure or ground state is in some doubt; see the notes after the results.", "structure": {"cell": {"a": 7.103, "b": 4.081, "c": 7.485, "beta": 92.1}, "sites": [["Ag", "2a", 0, 0, 0], ["I", "2d", 0, 0.5, 0.5], ["Cl", "4i", 0.3402, 0, 0.1839]], "relaxed_in": "r²SCAN+rVV10", "starting_structure": "a calculated one from the Alexandria database"}, "values": {"sites": {"Ag": {"Vzz_1e21_V_per_m2": 3.9, "asymmetry": 0.6}, "I": {"Vzz_1e21_V_per_m2": 191, "asymmetry": 0.02, "isotope": "127I", "quadrupole_coupling_size_MHz": 3169, "highest_NQR_line_MHz": 951}, "Cl": {"Vzz_1e21_V_per_m2": 17.5, "asymmetry": 0.08, "Vzz_axis": "towards a neighbouring I", "isotope": "35Cl", "quadrupole_coupling_size_MHz": 34.6, "highest_NQR_line_MHz": 17.3}}}, "ground_state": {"method": "r²SCAN+rVV10", "program": "dft", "energy_above_hull_meV_per_atom": 31, "magnetic_order": "none"}, "notes_on_the_results": {"notes": ["By Löwdin's projections, Cl's p orbital along the axis of Vzz holds 1.60 electrons, and the two across it 1.91 each on average. These counts move charge from anions to cations, so they compare only between sites with like neighbours, and to about 0.03 electron. In our tests such counts followed large changes of a gradient, but not always those of about 10%.", "The remaining notes are on the crystal's structure and ground state.", "At its size, the gap in r²SCAN+rVV10 is typically 20 to 40% too narrow, by our tests, and can be under half the real one."]}, "run_times": {"this_property": ["r²SCAN+rVV10 single point with electric field gradients (4 atoms, 360 k-points): 16 s on 4 vCPUs (Intel Xeon).", "r²SCAN+rVV10 single point (4 atoms, 360 k-points): 16 s on 4 vCPUs (Intel Xeon).", "Together these used 2.1 vCPU-minutes."]}}